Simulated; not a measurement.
{"material": "amorphous Zr₅₂Al₂₄Si₁₉Hf₅ oxynitride with 36% N", "nominal_atomic_percent": {"Al": 9.25, "Hf": 1.93, "N": 22.12, "O": 39.32, "Si": 7.33, "Zr": 20.05}, "how_its_cells_were_made": "The learned potential PET-MAD-S 1.6 cooled 6 melts of about 100 atoms (starting temperature 3600 to 4200 K) at 79 to 93 K/ps, with its pressure corrected to DFT's, to 45% of their starting temperature, and then to 300 K in a few ps. VASP, in r²SCAN+rVV10 without spin, then relaxed each glass's atoms and volume at 0 K. Springs kept the hot anions from pairing. So fast a quench leaves more disorder than a real glass has, and the composition may really crystallise or unmix.", "cell": "Number 2 of 6. One cell's values scatter about the glass's.", "atoms_in_the_cell": {"Al": 9, "Hf": 2, "N": 23, "O": 41, "Si": 8, "Zr": 21}, "structure": {"method": "A learned potential's quench, last relaxed in r²SCAN+rVV10 by our DFT code.", "cubic_cell_side_angstrom": 10.787, "positions_angstrom": {"Al": [[5.52, 4.39, 1.43], [10.28, 3.04, 7.51], [6.53, 2.15, 10.31], [0.51, 9.68, 0.71], [2.68, 7.96, 1.73], [5.17, 4.93, 6.24], [0.76, 9.31, 3.72], [3.51, 10.6, 1.51], [5.84, 5.28, 9.4]], "Hf": [[8.44, 4.73, 10.37], [1.05, 0.43, 8.04]], "N": [[8.15, 1.4, 10.64], [7.56, 9.31, 4.84], [9.97, 4.24, 0.75], [1.85, 9.74, 2.28], [1.4, 7.99, 0.35], [6.13, 3.38, 5.7], [2.5, 9.88, 7.29], [3.78, 8.7, 4.88], [0.79, 2.99, 2.42], [8.94, 6.59, 9.85], [10.3, 1.74, 8.92], [2.49, 1.34, 0.96], [8.72, 2.31, 2.43], [4.96, 9.45, 9.26], [3.52, 6.59, 2.74], [4.97, 6.28, 5.05], [0.56, 1.97, 6.29], [1.86, 3.7, 10.05], [5.13, 1.77, 9.27], [5.06, 10.71, 6.18], [6.54, 1.39, 4.22], [5.78, 2.65, 1.1], [9.57, 6.53, 5.92]], "O": [[5.96, 7.07, 9.3], [9.05, 6.73, 2.46], [3.32, 7.19, 9.29], [9.86, 8.61, 3.95], [8.91, 3.46, 6.22], [5.92, 5.04, 2.97], [6.93, 3.65, 9.43], [0.31, 0.26, 4.04], [4.56, 7.66, 7.12], [10.23, 8.12, 8.04], [6.85, 8.7, 0.43], [10.31, 10.33, 6.46], [3.74, 4.18, 1.37], [9.53, 4.4, 3.68], [3.43, 4.94, 6.79], [0.77, 6.2, 9.53], [7.99, 10.59, 2.09], [8.93, 1.26, 5.09], [9.77, 8.71, 1.08], [2.74, 0.47, 4.9], [10.46, 0.54, 1.05], [0.81, 4.32, 7.45], [1.63, 6.82, 7.29], [7.45, 8.44, 7.3], [3.0, 3.01, 4.05], [9.2, 4.28, 8.47], [1.24, 7.82, 4.56], [4.08, 8.86, 1.03], [6.23, 5.19, 7.63], [7.79, 1.32, 7.83], [0.82, 10.05, 9.68], [2.51, 1.34, 8.97], [4.27, 4.58, 9.52], [6.19, 7.71, 3.24], [1.64, 5.2, 4.72], [4.25, 0.76, 2.93], [8.77, 10.07, 9.18], [0.83, 5.99, 2.27], [6.54, 5.32, 0.31], [5.26, 0.05, 0.73], [3.57, 2.3, 6.63]], "Si": [[8.81, 0.89, 9.13], [5.13, 6.41, 3.35], [10.45, 0.82, 5.44], [5.39, 9.33, 0.12], [4.68, 7.88, 8.69], [9.95, 3.54, 2.32], [8.91, 0.97, 1.35], [3.36, 10.03, 5.79]], "Zr": [[2.09, 3.46, 5.95], [10.53, 6.77, 0.68], [7.89, 8.29, 9.34], [9.2, 8.51, 6.17], [2.48, 5.21, 8.76], [4.22, 0.46, 8.18], [5.71, 8.25, 5.46], [10.42, 6.41, 4.05], [1.92, 1.35, 3.01], [4.57, 1.75, 4.92], [7.99, 3.04, 4.4], [2.84, 6.92, 5.57], [6.23, 1.07, 2.24], [2.36, 4.74, 2.72], [3.68, 2.69, 10.52], [8.13, 8.53, 2.65], [0.64, 2.46, 0.09], [10.26, 6.05, 7.85], [1.46, 8.19, 8.98], [7.19, 0.23, 5.8], [7.29, 3.41, 7.41]]}}, "density": {"method": "The volume that VASP's r²SCAN+rVV10 gave after the learned potential's quench.", "known_error": "It was 4% from the measured density (root mean square) in 45 oxide glasses and dense films.", "g_per_cm3": 4.92}, "thermal_conductivity": {"method": "Calculated by the harmonic theory of Allen and Feldman, in r²SCAN+rVV10 without spin, by our plane-wave PAW DFT code. That relaxed the cell's atoms again at its volume, to 0.003 eV/Å, and found its force constants by perturbation theory, at 500 eV and Γ. They were interpolated to 4×4×4 wavevectors, with the long-ranged forces of the Born charges. A mode's diffusivity sums its couplings to the others by the heat flux, and we gave that sum's delta function a Gaussian's standard deviation of 1.3 meV, which is four spacings of the lower half of the modes. The modes have Bose–Einstein statistics, and the structure is frozen at every temperature. Anharmonicity, the long free paths of sound waves, any electrons' heat and a film's interfaces are left out.", "known_error": "It usually reads low, and it failed its check on films. For about 55 bulk oxide glasses at room temperature, it gave a median 0.8 of the measured value, and 0.65 to 1.1 for eight in ten. About a quarter of those were measured as diffusivities, which we multiplied by our own heat capacities. For 19 oxide and nitride films the median was 0.8 too, but that range was 0.5 to 1.6, and it predicted the changes between one laboratory's films no better than assuming none. In–Zn and In–Ga–Zn oxides read 0.45 to 0.75, and no oxide of Hf or Zr could be checked. Other temperatures are nearly unchecked, and the cold values can be much lower still, as Si₃N₄'s was at 100 K.", "at_300_k_w_per_m_k": 0.928, "along_x_y_and_z_at_300_k_w_per_m_k": [0.928, 0.962, 0.894], "by_temperature_w_per_m_k": {"100 K": 0.409, "150 K": 0.602, "200 K": 0.746, "250 K": 0.851, "300 K": 0.928, "400 K": 1.03, "500 K": 1.08, "600 K": 1.12}}, "dielectric_response": {"method": "Perturbation theory in r²SCAN+rVV10 by our DFT code, on a shifted 2×2×2 mesh, with the ions' part from the harmonic modes at Γ. One soft mode can dominate that part in a cell.", "known_error": "These weren't themselves checked against measurements. In 356 oxide cells both constants were a median 2% above those of a method in VASP, whose static constant erred by about 25% against measured oxides. That one was 1.6 to 1.8 times too high for five of nine films with much La or Zr, and only 0.4 to 0.6 of the four highest measured constants, those of Nb₂O₅, SrTa₂O₆, LaLuO₃ and a bismuth borate.", "electronic_dielectric_constant": 4.91, "static_dielectric_constant": 17.1, "mean_born_charges_e": {"Al": 2.94, "Hf": 4.67, "N": -2.9, "O": -2.38, "Si": 3.49, "Zr": 4.8}}, "run_times": ["r²SCAN+rVV10 relaxation, perturbation theory with a field and Allen–Feldman sums in our DFT code (104 atoms): 620 s on 16 vCPUs (AMD EPYC)."]}